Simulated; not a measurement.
{"formula": "CaGeBr4", "space_group": "C2/m", "property": "electric field gradients and quadrupole couplings", "method": {"name": "r²SCAN+rVV10", "program": "dft", "known_error": "In our tests on 74 crystals, 83 quadrupole couplings of various elements lay typically 10% from the measured ones, and within 25% four times in five, though small ones can be far off."}, "notes": ["The gradients are for atoms at rest. Vzz is the tensor's principal value of largest size. A coupling is the size of eQVzz/h, for the isotope's tabulated quadrupole moment Q (Stone, IAEA, INDC(NDS)-0833, 2021). A site's number counts its element's sites in the structure's order.", "The remaining notes are on the crystal's structure and ground state.", "The gap of a halide in r²SCAN+rVV10 is typically 25 to 35% too narrow, by our tests."], "structure": {"cell": {"a": 14.442, "b": 4.105, "c": 7.143, "beta": 119.76}, "sites": [["Ca", "2a", 0, 0, 0], ["Ge", "2d", 0, 0.5, 0.5], ["Br", "4i", 0.1259, 0, 0.4657], ["Br", "4i", 0.3742, 0, 0.0482]], "relaxed_in": "r²SCAN+rVV10", "starting_structure": "a calculated one from the Open Quantum Materials Database"}, "values": {"sites": {"Ca": {"Vzz_1e21_V_per_m2": 0.71, "asymmetry": 0.28, "isotope": "43Ca", "quadrupole_coupling_size_MHz": 0.705, "highest_NQR_line_MHz": 0.15}, "Ge": {"Vzz_1e21_V_per_m2": 0.81, "asymmetry": 0.43, "isotope": "73Ge", "quadrupole_coupling_size_MHz": 3.83, "highest_NQR_line_MHz": 0.628}, "Br1": {"Vzz_1e21_V_per_m2": -10.6, "asymmetry": 0.3, "Vzz_axis": "towards a neighbouring Ca", "isotope": "79Br", "quadrupole_coupling_size_MHz": 79.0, "highest_NQR_line_MHz": 40.1}, "Br2": {"Vzz_1e21_V_per_m2": 10.7, "asymmetry": 0.04, "Vzz_axis": "towards a neighbouring Ge", "isotope": "79Br", "quadrupole_coupling_size_MHz": 79.8, "highest_NQR_line_MHz": 39.9}}}, "ground_state": {"method": "r²SCAN+rVV10", "program": "dft", "energy_above_hull_meV_per_atom": 10, "magnetic_order": "none"}, "notes_on_the_results": {"notes": ["By Löwdin's projections, Br1's p orbital along the axis of Vzz holds 1.86 electrons, and the two across it 1.74 each on average; Br2's p orbital along the axis of Vzz holds 1.71 electrons, and the two across it 1.84 each on average. These counts move charge from anions to cations, so they compare only between sites with like neighbours, and to about 0.03 electron. In our tests an imbalance of under 0.2 electron followed the gradient poorly."]}, "run_times": {"this_property": ["r²SCAN+rVV10 single point with electric field gradients (6 atoms, 225 k-points): 9 s on 4 vCPUs (AMD EPYC).", "r²SCAN+rVV10 single point (6 atoms, 225 k-points): 11 s on 4 vCPUs (AMD EPYC).", "Together these used 80 vCPU-seconds."]}}